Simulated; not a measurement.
{"formula": "La3YAg4", "space_group": "P4/mmm", "property": "Bader charges", "method": {"name": "r²SCAN, with Bader's analysis of the density", "program": "our DFT code", "known_error": "In our tests on over 100 crystals, our DFT code's and VASP's mean charges of an element differed by 0.01 e in the median, and by about 0.3 e at most, in perchlorates, where our DFT code's match a calculation with all the electrons."}, "notes": ["Sites are numbered by element in the order of the structure's list, and are given only where an element's atoms differ by 0.05 e or more.", "A Bader charge is not an oxidation state: in a salt it's usually smaller, and in an alloy it also counts how the atoms share the space.", "Our own script averages the atoms' charges, and gives any maximum of the density on a bond between two like atoms of a non-metal or metalloid to those atoms.", "Electrons between the atoms, as in an electride, count as an atom's unless the density has a maximum there."], "structure": {"cell": {"a": 3.752, "c": 15.191}, "sites": [["La", "1a", 0, 0, 0], ["La", "2g", 0, 0, 0.2569], ["Y", "1b", 0, 0, 0.5], ["Ag", "2h", 0.5, 0.5, 0.1278], ["Ag", "2h", 0.5, 0.5, 0.3912]], "relaxed_in": "r²SCAN", "starting_structure": "a calculated one from the Alexandria database"}, "values": {"mean_charges_e": {"La": 1.3, "Y": 1.61, "Ag": -1.38}, "charges_of_unlike_sites_e": {"Ag1": -1.32, "Ag2": -1.44}, "mean_basin_volumes_Å3": {"La": 25.0, "Y": 17.3, "Ag": 30.4}}, "ground_state": {"method": "r²SCAN", "program": "our DFT code", "energy_above_hull_meV_per_atom": 10, "magnetic_order": "none"}, "run_times": {"this_property": ["Our DFT code, r²SCAN single point with Bader charges (8 atoms, 400 k-points): 27 s on 4 vCPUs (AMD EPYC)."]}}